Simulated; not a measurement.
{"series": "N atoms in place of O in amorphous In–Ga–Zn oxide (In:Ga:Zn = 10:1:1)", "what_changes": "the site, named by the metals about the O that was taken out", "about": "These values are gathered from the members' own records, and the series may have further members that aren't given here. A pair of members is compared in the methods that have both. The methods disagree on it if two put it in opposite orders, each by more than any stated margin, and it's otherwise too close to tell if one is within that margin. Signs are counted likewise. A percentage is null where the mean size is within the margin. Agreement between methods doesn't show that they're right.", "quantities": [{"quantity": "the level (+1/−1) from the conduction edge, in eV", "methods_and_checks": ["Plane-wave PAW DFT in our DFT code, in periodic amorphous cells of about 72 metal atoms that a learned potential quenched and r²SCAN relaxed. r²SCAN found the structures, and the hybrids are single points there. DD-PBE0 has 1/ε∞ of exact exchange, and HISS is a double range-separated hybrid. Each site is an O that was chosen at random, apart from its cell's others. \"HSE06, relaxed\" is no single point, but has each structure converged again in HSE06. At each charge DFT relaxed starting structures about the site. Where a first round of those gave a form of the wanted sort, with an even number of electrons, a learned potential proposed more. The lowest form of that sort was taken, which needn't be the lowest in the cell. Where hops were searched, it then settled, step by step, into any lower minimum that it reaches with its charge kept, either over less than 0.2 eV or, if that minimum is no hop away, by a way no higher than its lowest hop. The film wasn't annealed about it. At −1 it's the ion N³⁻ at the chosen O's site, or within 2.5 Å of it. At 0 that N has one hole, and at +1 it's bonded to a neighbouring O, wherever the two then lie. A lone N with two holes, or one that is bonded to several O, wasn't searched. A single hole counts as trapped if two atoms have at least 0.45 of its spin in r²SCAN, by Hirshfeld's moments. r²SCAN tends to spread a hole, and to distort the film too little about it. It may find none where a hybrid would, and the hybrids' single points may bind one too weakly. That, or a missed form, would make the correlation energy U too low. A formation energy has the Fermi level at the same method's conduction edge, counts N from ½N₂ and O from ½O₂ at rest, and has Kumagai and Oba's correction for a charge's images. A level (q/q′) is the Fermi level at which those charges' lowest forms tie. Unless they say otherwise, levels are counted from the same method's conduction edge in the perfect cell, with its atoms at rest, so a positive one is in the band. The valence edge is that cell's highest filled level, and a level under it means that the holes would rather be in the band. Two charges' forms may lie at different places, and what is calculated from both then includes the energy of that move. A site that has no such form, as one that traps nothing, has no value. At 30 sites of ten such defects in three compositions, r²SCAN's search was repeated with up to twice the starts and other random shakes. Of their 55 forms, 51 kept their energy within 0.05 eV. The other four differed by 0.3 to 0.5 eV (20 to 35% of r²SCAN's mean gap), two each way, so a search can miss a lower form. In cells four times as large, relaxed again in r²SCAN at the lower cutoff and with no new search, 55 formation energies moved by 0.13 eV, and 39 levels by 0.12 (root mean squares; both about 9% of that gap). Those of charged added O, of two holes and of two trapped electrons moved by up to 0.5. At the same structures, 16 r²SCAN levels differed in VASP by 0.04 eV, and 47 formation energies by 0.08 (root mean squares; 3 and 6% of that gap). From each method's conduction edge, 27 two-electron levels of added O, and of N, F or Cl in an O's place, lay on average 0.60 eV higher in r²SCAN than in the RPA with G₀W₀'s edge, and 0.42 higher in HSE06 (20 and 14% of G₀W₀'s gap). DD-PBE0's and HISS's differed from the RPA's by 2 and 4% of it (root mean squares). No energy or level of this defect in an amorphous film was compared with a measurement, so those and their trends with composition are unchecked. In crystals, the enthalpies of making Zn₃N₂, GaN and InN from their metals' oxides and N₂, with O₂ given off, were compared with measured ones, at 298 K and with r²SCAN's harmonic modes. HSE06's were 8% too low (0.39 eV for each N; a root mean square), which misses our bar of 0.2 eV, DD-PBE0's 8%, r²SCAN's 6% and HISS's 3%. HSE06's changes between metals were off by 22% of the measured changes, within our bar of 50%. In crystalline ZnO, the (0/−1) level's depth under the conduction edge was compared with a measured optical threshold. HSE06's was 45% too shallow (0.95 eV), which misses our bar of 0.3 eV, r²SCAN's 72%, DD-PBE0's 30% and HISS's 27%, though a threshold can overstate a level's depth. There HSE06 puts most of the neutral form's hole on N, as is observed. The level's change between oxides is unchecked. HSE06's gap of amorphous InGaZnO₄ is 21% under measured ones, and DD-PBE0's and HISS's are 8 to 9% over."], "members": [{"member": "cell 1, site 130 (In3)", "r²SCAN": -0.31, "HSE06": -0.41, "DD-PBE0": -0.71, "HISS": -0.81, "HSE06, relaxed": -0.44}, {"member": "cell 1, site 141 (In4)", "r²SCAN": -0.84, "HSE06": -0.99, "DD-PBE0": -1.3, "HISS": -1.47, "HSE06, relaxed": -1.03}, {"member": "cell 2, site 77 (In2GaZn)", "r²SCAN": -0.09, "HSE06": -0.26, "DD-PBE0": -0.56, "HISS": -0.69, "HSE06, relaxed": -0.28}, {"member": "cell 2, site 94 (In3)", "note": "One of its forms is shallow in r²SCAN.", "r²SCAN": -0.07, "HSE06": -0.17, "DD-PBE0": -0.47, "HISS": -0.54, "HSE06, relaxed": -0.2}, {"member": "cell 3, site 150 (In3Zn)", "r²SCAN": -0.21, "HSE06": -0.4, "DD-PBE0": -0.7, "HISS": -0.89, "HSE06, relaxed": -0.44}, {"member": "cell 3, site 87 (In4)", "r²SCAN": 0.02, "HSE06": -0.12, "DD-PBE0": -0.42, "HISS": -0.5, "HSE06, relaxed": -0.16}, {"member": "cell 4, site 117 (In3)", "note": "Its charges' forms lie 2.2 Å apart.", "r²SCAN": -0.25, "HSE06": -0.41, "DD-PBE0": -0.71, "HISS": -0.84, "HSE06, relaxed": -0.45}, {"member": "cell 4, site 130 (In2Ga)", "note": "One of its forms is shallow in r²SCAN.", "r²SCAN": -0.32, "HSE06": -0.37, "DD-PBE0": -0.68, "HISS": -0.74, "HSE06, relaxed": -0.39}, {"member": "cell 5, site 167 (In3Zn)", "r²SCAN": -0.31, "HSE06": -0.44, "DD-PBE0": -0.74, "HISS": -0.9, "HSE06, relaxed": -0.49}, {"member": "cell 5, site 176 (In2Ga)", "r²SCAN": -0.46, "HSE06": -0.6, "DD-PBE0": -0.91, "HISS": -1.06, "HSE06, relaxed": -0.64}, {"member": "cell 6, site 122 (Ga2Zn)", "note": "Its defect led to a lower form of the cell.", "r²SCAN": 0.15, "HSE06": 0.01, "DD-PBE0": -0.29, "HISS": -0.4}, {"member": "cell 6, site 79 (In4)", "note": "Its defect led to a lower form of the cell.", "r²SCAN": -0.39, "HSE06": -0.39, "DD-PBE0": -0.7, "HISS": -0.7}, {"member": "cell 7, site 116 (In3Ga)", "r²SCAN": -0.74, "HSE06": -0.87, "DD-PBE0": -1.18, "HISS": -1.33}, {"member": "cell 7, site 153 (InGaZn)", "r²SCAN": 0.05, "HSE06": -0.16, "DD-PBE0": -0.47, "HISS": -0.64, "HSE06, relaxed": -0.27}], "agreement": {"margin": 0.05, "all methods": {"on_each_member's_sign": {"agree": 11, "disagree": 1, "too_close_to_tell": 2}, "on_each_pair's_order": {"agree": 69, "disagree": 8, "too_close_to_tell": 14}}, "HSE06 against r²SCAN": {"on_each_member's_sign": {"agree": 11, "disagree": 0, "too_close_to_tell": 3}, "on_each_pair's_order": {"agree": 72, "disagree": 0, "too_close_to_tell": 19}, "mean_difference": -0.129, "mean_absolute_difference_as_percent_of_the_mean_size": 43.0, "mean_absolute_difference_in_changes_between_members_as_percent_of_their_mean_size": 18.4}, "DD-PBE0 against r²SCAN": {"on_each_member's_sign": {"agree": 11, "disagree": 1, "too_close_to_tell": 2}, "on_each_pair's_order": {"agree": 72, "disagree": 0, "too_close_to_tell": 19}, "mean_difference": -0.434, "mean_absolute_difference_as_percent_of_the_mean_size": 144.2, "mean_absolute_difference_in_changes_between_members_as_percent_of_their_mean_size": 18.2}, "HISS against r²SCAN": {"on_each_member's_sign": {"agree": 11, "disagree": 1, "too_close_to_tell": 2}, "on_each_pair's_order": {"agree": 70, "disagree": 8, "too_close_to_tell": 13}, "mean_difference": -0.553, "mean_absolute_difference_as_percent_of_the_mean_size": 183.8, "mean_absolute_difference_in_changes_between_members_as_percent_of_their_mean_size": 35.3}, "HSE06, relaxed against r²SCAN": {"on_each_member's_sign": {"agree": 9, "disagree": 0, "too_close_to_tell": 2}, "on_each_pair's_order": {"agree": 40, "disagree": 2, "too_close_to_tell": 13}, "mean_difference": -0.182, "mean_absolute_difference_as_percent_of_the_mean_size": 68.3, "mean_absolute_difference_in_changes_between_members_as_percent_of_their_mean_size": 24.7}}}, {"quantity": "the level (+1/0) from the conduction edge, in eV", "methods_and_checks": ["Plane-wave PAW DFT in our DFT code, in periodic amorphous cells of about 72 metal atoms that a learned potential quenched and r²SCAN relaxed. r²SCAN found the structures, and the hybrids are single points there. DD-PBE0 has 1/ε∞ of exact exchange, and HISS is a double range-separated hybrid. Each site is an O that was chosen at random, apart from its cell's others. \"HSE06, relaxed\" is no single point, but has each structure converged again in HSE06. At each charge DFT relaxed starting structures about the site. Where a first round of those gave a form of the wanted sort, with an even number of electrons, a learned potential proposed more. The lowest form of that sort was taken, which needn't be the lowest in the cell. Where hops were searched, it then settled, step by step, into any lower minimum that it reaches with its charge kept, either over less than 0.2 eV or, if that minimum is no hop away, by a way no higher than its lowest hop. The film wasn't annealed about it. At −1 it's the ion N³⁻ at the chosen O's site, or within 2.5 Å of it. At 0 that N has one hole, and at +1 it's bonded to a neighbouring O, wherever the two then lie. A lone N with two holes, or one that is bonded to several O, wasn't searched. A single hole counts as trapped if two atoms have at least 0.45 of its spin in r²SCAN, by Hirshfeld's moments. r²SCAN tends to spread a hole, and to distort the film too little about it. It may find none where a hybrid would, and the hybrids' single points may bind one too weakly. That, or a missed form, would make the correlation energy U too low. A formation energy has the Fermi level at the same method's conduction edge, counts N from ½N₂ and O from ½O₂ at rest, and has Kumagai and Oba's correction for a charge's images. A level (q/q′) is the Fermi level at which those charges' lowest forms tie. Unless they say otherwise, levels are counted from the same method's conduction edge in the perfect cell, with its atoms at rest, so a positive one is in the band. The valence edge is that cell's highest filled level, and a level under it means that the holes would rather be in the band. Two charges' forms may lie at different places, and what is calculated from both then includes the energy of that move. A site that has no such form, as one that traps nothing, has no value. At 30 sites of ten such defects in three compositions, r²SCAN's search was repeated with up to twice the starts and other random shakes. Of their 55 forms, 51 kept their energy within 0.05 eV. The other four differed by 0.3 to 0.5 eV (20 to 35% of r²SCAN's mean gap), two each way, so a search can miss a lower form. In cells four times as large, relaxed again in r²SCAN at the lower cutoff and with no new search, 55 formation energies moved by 0.13 eV, and 39 levels by 0.12 (root mean squares; both about 9% of that gap). Those of charged added O, of two holes and of two trapped electrons moved by up to 0.5. At the same structures, 16 r²SCAN levels differed in VASP by 0.04 eV, and 47 formation energies by 0.08 (root mean squares; 3 and 6% of that gap). From each method's conduction edge, 27 two-electron levels of added O, and of N, F or Cl in an O's place, lay on average 0.60 eV higher in r²SCAN than in the RPA with G₀W₀'s edge, and 0.42 higher in HSE06 (20 and 14% of G₀W₀'s gap). DD-PBE0's and HISS's differed from the RPA's by 2 and 4% of it (root mean squares). No energy or level of this defect in an amorphous film was compared with a measurement, so those and their trends with composition are unchecked. In crystals, the enthalpies of making Zn₃N₂, GaN and InN from their metals' oxides and N₂, with O₂ given off, were compared with measured ones, at 298 K and with r²SCAN's harmonic modes. HSE06's were 8% too low (0.39 eV for each N; a root mean square), which misses our bar of 0.2 eV, DD-PBE0's 8%, r²SCAN's 6% and HISS's 3%. HSE06's changes between metals were off by 22% of the measured changes, within our bar of 50%. In crystalline ZnO, the (0/−1) level's depth under the conduction edge was compared with a measured optical threshold. HSE06's was 45% too shallow (0.95 eV), which misses our bar of 0.3 eV, r²SCAN's 72%, DD-PBE0's 30% and HISS's 27%, though a threshold can overstate a level's depth. There HSE06 puts most of the neutral form's hole on N, as is observed. The level's change between oxides is unchecked. HSE06's gap of amorphous InGaZnO₄ is 21% under measured ones, and DD-PBE0's and HISS's are 8 to 9% over."], "members": [{"member": "cell 1, site 130 (In3)", "r²SCAN": -0.57, "HSE06": -0.58, "DD-PBE0": -0.9, "HISS": -1.17, "HSE06, relaxed": -0.61}, {"member": "cell 1, site 141 (In4)", "r²SCAN": -0.99, "HSE06": -0.94, "DD-PBE0": -1.25, "HISS": -1.5, "HSE06, relaxed": -0.97}, {"member": "cell 2, site 77 (In2GaZn)", "r²SCAN": -0.32, "HSE06": -0.4, "DD-PBE0": -0.71, "HISS": -1.04, "HSE06, relaxed": -0.42}, {"member": "cell 2, site 94 (In3)", "r²SCAN": -0.74, "HSE06": -0.75, "DD-PBE0": -1.06, "HISS": -1.31, "HSE06, relaxed": -0.77}, {"member": "cell 3, site 150 (In3Zn)", "r²SCAN": -0.05, "HSE06": -0.12, "DD-PBE0": -0.43, "HISS": -0.75}, {"member": "cell 3, site 87 (In4)", "r²SCAN": 0.23, "HSE06": 0.17, "DD-PBE0": -0.14, "HISS": -0.37, "HSE06, relaxed": 0.11}, {"member": "cell 4, site 117 (In3)", "r²SCAN": -0.46, "HSE06": -0.5, "DD-PBE0": -0.82, "HISS": -1.13, "HSE06, relaxed": -0.53}, {"member": "cell 4, site 130 (In2Ga)", "r²SCAN": -0.8, "HSE06": -0.7, "DD-PBE0": -1.01, "HISS": -1.2, "HSE06, relaxed": -0.69}, {"member": "cell 5, site 167 (In3Zn)", "r²SCAN": -0.24, "HSE06": -0.22, "DD-PBE0": -0.54, "HISS": -0.86, "HSE06, relaxed": -0.27}, {"member": "cell 5, site 176 (In2Ga)", "r²SCAN": -0.52, "HSE06": -0.52, "DD-PBE0": -0.84, "HISS": -1.13, "HSE06, relaxed": -0.54}, {"member": "cell 6, site 122 (Ga2Zn)", "note": "Its defect led to a lower form of the cell.", "r²SCAN": -0.05, "HSE06": -0.01, "DD-PBE0": -0.31, "HISS": -0.51}, {"member": "cell 6, site 79 (In4)", "note": "Its defect led to a lower form of the cell.", "r²SCAN": -0.36, "HSE06": -0.13, "DD-PBE0": -0.45, "HISS": -0.52}, {"member": "cell 7, site 116 (In3Ga)", "r²SCAN": -0.63, "HSE06": -0.53, "DD-PBE0": -0.84, "HISS": -1.04}, {"member": "cell 7, site 153 (InGaZn)", "r²SCAN": -0.35, "HSE06": -0.44, "DD-PBE0": -0.77, "HISS": -1.05}], "agreement": {"margin": 0.05, "all methods": {"on_each_member's_sign": {"agree": 11, "disagree": 1, "too_close_to_tell": 2}, "on_each_pair's_order": {"agree": 73, "disagree": 6, "too_close_to_tell": 12}}, "HSE06 against r²SCAN": {"on_each_member's_sign": {"agree": 12, "disagree": 0, "too_close_to_tell": 2}, "on_each_pair's_order": {"agree": 79, "disagree": 1, "too_close_to_tell": 11}, "mean_difference": 0.0129, "mean_absolute_difference_as_percent_of_the_mean_size": 14.3, "mean_absolute_difference_in_changes_between_members_as_percent_of_their_mean_size": 25.6}, "DD-PBE0 against r²SCAN": {"on_each_member's_sign": {"agree": 11, "disagree": 1, "too_close_to_tell": 2}, "on_each_pair's_order": {"agree": 78, "disagree": 2, "too_close_to_tell": 11}, "mean_difference": -0.301, "mean_absolute_difference_as_percent_of_the_mean_size": 66.9, "mean_absolute_difference_in_changes_between_members_as_percent_of_their_mean_size": 26.2}, "HISS against r²SCAN": {"on_each_member's_sign": {"agree": 11, "disagree": 1, "too_close_to_tell": 2}, "on_each_pair's_order": {"agree": 74, "disagree": 6, "too_close_to_tell": 11}, "mean_difference": -0.552, "mean_absolute_difference_as_percent_of_the_mean_size": 122.5, "mean_absolute_difference_in_changes_between_members_as_percent_of_their_mean_size": 43.9}, "HSE06, relaxed against r²SCAN": {"on_each_member's_sign": {"agree": 9, "disagree": 0}, "on_each_pair's_order": {"agree": 33, "disagree": 1, "too_close_to_tell": 2}, "mean_difference": -0.0311, "mean_absolute_difference_as_percent_of_the_mean_size": 11.1, "mean_absolute_difference_in_changes_between_members_as_percent_of_their_mean_size": 18.5}}}, {"quantity": "the level (0/−1) from the conduction edge, in eV", "methods_and_checks": ["Plane-wave PAW DFT in our DFT code, in periodic amorphous cells of about 72 metal atoms that a learned potential quenched and r²SCAN relaxed. r²SCAN found the structures, and the hybrids are single points there. DD-PBE0 has 1/ε∞ of exact exchange, and HISS is a double range-separated hybrid. Each site is an O that was chosen at random, apart from its cell's others. \"HSE06, relaxed\" is no single point, but has each structure converged again in HSE06. At each charge DFT relaxed starting structures about the site. Where a first round of those gave a form of the wanted sort, with an even number of electrons, a learned potential proposed more. The lowest form of that sort was taken, which needn't be the lowest in the cell. Where hops were searched, it then settled, step by step, into any lower minimum that it reaches with its charge kept, either over less than 0.2 eV or, if that minimum is no hop away, by a way no higher than its lowest hop. The film wasn't annealed about it. At −1 it's the ion N³⁻ at the chosen O's site, or within 2.5 Å of it. At 0 that N has one hole, and at +1 it's bonded to a neighbouring O, wherever the two then lie. A lone N with two holes, or one that is bonded to several O, wasn't searched. A single hole counts as trapped if two atoms have at least 0.45 of its spin in r²SCAN, by Hirshfeld's moments. r²SCAN tends to spread a hole, and to distort the film too little about it. It may find none where a hybrid would, and the hybrids' single points may bind one too weakly. That, or a missed form, would make the correlation energy U too low. A formation energy has the Fermi level at the same method's conduction edge, counts N from ½N₂ and O from ½O₂ at rest, and has Kumagai and Oba's correction for a charge's images. A level (q/q′) is the Fermi level at which those charges' lowest forms tie. Unless they say otherwise, levels are counted from the same method's conduction edge in the perfect cell, with its atoms at rest, so a positive one is in the band. The valence edge is that cell's highest filled level, and a level under it means that the holes would rather be in the band. Two charges' forms may lie at different places, and what is calculated from both then includes the energy of that move. A site that has no such form, as one that traps nothing, has no value. At 30 sites of ten such defects in three compositions, r²SCAN's search was repeated with up to twice the starts and other random shakes. Of their 55 forms, 51 kept their energy within 0.05 eV. The other four differed by 0.3 to 0.5 eV (20 to 35% of r²SCAN's mean gap), two each way, so a search can miss a lower form. In cells four times as large, relaxed again in r²SCAN at the lower cutoff and with no new search, 55 formation energies moved by 0.13 eV, and 39 levels by 0.12 (root mean squares; both about 9% of that gap). Those of charged added O, of two holes and of two trapped electrons moved by up to 0.5. At the same structures, 16 r²SCAN levels differed in VASP by 0.04 eV, and 47 formation energies by 0.08 (root mean squares; 3 and 6% of that gap). From each method's conduction edge, 27 two-electron levels of added O, and of N, F or Cl in an O's place, lay on average 0.60 eV higher in r²SCAN than in the RPA with G₀W₀'s edge, and 0.42 higher in HSE06 (20 and 14% of G₀W₀'s gap). DD-PBE0's and HISS's differed from the RPA's by 2 and 4% of it (root mean squares). No energy or level of this defect in an amorphous film was compared with a measurement, so those and their trends with composition are unchecked. In crystals, the enthalpies of making Zn₃N₂, GaN and InN from their metals' oxides and N₂, with O₂ given off, were compared with measured ones, at 298 K and with r²SCAN's harmonic modes. HSE06's were 8% too low (0.39 eV for each N; a root mean square), which misses our bar of 0.2 eV, DD-PBE0's 8%, r²SCAN's 6% and HISS's 3%. HSE06's changes between metals were off by 22% of the measured changes, within our bar of 50%. In crystalline ZnO, the (0/−1) level's depth under the conduction edge was compared with a measured optical threshold. HSE06's was 45% too shallow (0.95 eV), which misses our bar of 0.3 eV, r²SCAN's 72%, DD-PBE0's 30% and HISS's 27%, though a threshold can overstate a level's depth. There HSE06 puts most of the neutral form's hole on N, as is observed. The level's change between oxides is unchecked. HSE06's gap of amorphous InGaZnO₄ is 21% under measured ones, and DD-PBE0's and HISS's are 8 to 9% over."], "members": [{"member": "cell 1, site 130 (In3)", "r²SCAN": -0.05, "HSE06": -0.24, "DD-PBE0": -0.53, "HISS": -0.45, "HSE06, relaxed": -0.28}, {"member": "cell 1, site 141 (In4)", "r²SCAN": -0.69, "HSE06": -1.05, "DD-PBE0": -1.35, "HISS": -1.44, "HSE06, relaxed": -1.08}, {"member": "cell 2, site 77 (In2GaZn)", "r²SCAN": 0.15, "HSE06": -0.11, "DD-PBE0": -0.4, "HISS": -0.34, "HSE06, relaxed": -0.14}, {"member": "cell 2, site 94 (In3)", "note": "One of its forms is shallow in r²SCAN.", "r²SCAN": 0.59, "HSE06": 0.41, "DD-PBE0": 0.12, "HISS": 0.23, "HSE06, relaxed": 0.36}, {"member": "cell 3, site 150 (In3Zn)", "r²SCAN": -0.36, "HSE06": -0.67, "DD-PBE0": -0.97, "HISS": -1.04}, {"member": "cell 3, site 87 (In4)", "r²SCAN": -0.2, "HSE06": -0.4, "DD-PBE0": -0.69, "HISS": -0.62, "HSE06, relaxed": -0.44}, {"member": "cell 4, site 117 (In3)", "r²SCAN": -0.05, "HSE06": -0.32, "DD-PBE0": -0.6, "HISS": -0.56, "HSE06, relaxed": -0.37}, {"member": "cell 4, site 130 (In2Ga)", "note": "One of its forms is shallow in r²SCAN.", "r²SCAN": 0.16, "HSE06": -0.05, "DD-PBE0": -0.34, "HISS": -0.27, "HSE06, relaxed": -0.1}, {"member": "cell 5, site 167 (In3Zn)", "r²SCAN": -0.39, "HSE06": -0.66, "DD-PBE0": -0.95, "HISS": -0.93, "HSE06, relaxed": -0.71}, {"member": "cell 5, site 176 (In2Ga)", "r²SCAN": -0.4, "HSE06": -0.68, "DD-PBE0": -0.98, "HISS": -0.99, "HSE06, relaxed": -0.73}, {"member": "cell 6, site 122 (Ga2Zn)", "note": "Its defect led to a lower form of the cell.", "r²SCAN": 0.34, "HSE06": 0.04, "DD-PBE0": -0.26, "HISS": -0.28, "HSE06, relaxed": -0.04}, {"member": "cell 6, site 79 (In4)", "note": "Its defect led to a lower form of the cell.", "r²SCAN": -0.43, "HSE06": -0.65, "DD-PBE0": -0.94, "HISS": -0.87, "HSE06, relaxed": -0.69}, {"member": "cell 7, site 116 (In3Ga)", "r²SCAN": -0.85, "HSE06": -1.22, "DD-PBE0": -1.53, "HISS": -1.62}, {"member": "cell 7, site 153 (InGaZn)", "r²SCAN": 0.46, "HSE06": 0.13, "DD-PBE0": -0.17, "HISS": -0.22}], "agreement": {"margin": 0.05, "all methods": {"on_each_member's_sign": {"agree": 8, "disagree": 4, "too_close_to_tell": 2}, "on_each_pair's_order": {"agree": 81, "disagree": 1, "too_close_to_tell": 9}}, "HSE06 against r²SCAN": {"on_each_member's_sign": {"agree": 9, "disagree": 1, "too_close_to_tell": 4}, "on_each_pair's_order": {"agree": 83, "disagree": 0, "too_close_to_tell": 8}, "mean_difference": -0.268, "mean_absolute_difference_as_percent_of_the_mean_size": 73.2, "mean_absolute_difference_in_changes_between_members_as_percent_of_their_mean_size": 14.5}, "DD-PBE0 against r²SCAN": {"on_each_member's_sign": {"agree": 8, "disagree": 4, "too_close_to_tell": 2}, "on_each_pair's_order": {"agree": 83, "disagree": 0, "too_close_to_tell": 8}, "mean_difference": -0.562, "mean_absolute_difference_as_percent_of_the_mean_size": 153.7, "mean_absolute_difference_in_changes_between_members_as_percent_of_their_mean_size": 15.8}, "HISS against r²SCAN": {"on_each_member's_sign": {"agree": 8, "disagree": 4, "too_close_to_tell": 2}, "on_each_pair's_order": {"agree": 81, "disagree": 1, "too_close_to_tell": 9}, "mean_difference": -0.549, "mean_absolute_difference_as_percent_of_the_mean_size": 150.0, "mean_absolute_difference_in_changes_between_members_as_percent_of_their_mean_size": 31.5}, "HSE06, relaxed against r²SCAN": {"on_each_member's_sign": {"agree": 6, "disagree": 2, "too_close_to_tell": 3}, "on_each_pair's_order": {"agree": 50, "disagree": 0, "too_close_to_tell": 5}, "mean_difference": -0.295, "mean_absolute_difference_as_percent_of_the_mean_size": 94.2, "mean_absolute_difference_in_changes_between_members_as_percent_of_their_mean_size": 14.9}}}, {"quantity": "the level (+1/−1) over the valence edge, in eV", "methods_and_checks": ["Plane-wave PAW DFT in our DFT code, in periodic amorphous cells of about 72 metal atoms that a learned potential quenched and r²SCAN relaxed. r²SCAN found the structures, and the hybrids are single points there. DD-PBE0 has 1/ε∞ of exact exchange, and HISS is a double range-separated hybrid. Each site is an O that was chosen at random, apart from its cell's others. \"HSE06, relaxed\" is no single point, but has each structure converged again in HSE06. At each charge DFT relaxed starting structures about the site. Where a first round of those gave a form of the wanted sort, with an even number of electrons, a learned potential proposed more. The lowest form of that sort was taken, which needn't be the lowest in the cell. Where hops were searched, it then settled, step by step, into any lower minimum that it reaches with its charge kept, either over less than 0.2 eV or, if that minimum is no hop away, by a way no higher than its lowest hop. The film wasn't annealed about it. At −1 it's the ion N³⁻ at the chosen O's site, or within 2.5 Å of it. At 0 that N has one hole, and at +1 it's bonded to a neighbouring O, wherever the two then lie. A lone N with two holes, or one that is bonded to several O, wasn't searched. A single hole counts as trapped if two atoms have at least 0.45 of its spin in r²SCAN, by Hirshfeld's moments. r²SCAN tends to spread a hole, and to distort the film too little about it. It may find none where a hybrid would, and the hybrids' single points may bind one too weakly. That, or a missed form, would make the correlation energy U too low. A formation energy has the Fermi level at the same method's conduction edge, counts N from ½N₂ and O from ½O₂ at rest, and has Kumagai and Oba's correction for a charge's images. A level (q/q′) is the Fermi level at which those charges' lowest forms tie. Unless they say otherwise, levels are counted from the same method's conduction edge in the perfect cell, with its atoms at rest, so a positive one is in the band. The valence edge is that cell's highest filled level, and a level under it means that the holes would rather be in the band. Two charges' forms may lie at different places, and what is calculated from both then includes the energy of that move. A site that has no such form, as one that traps nothing, has no value. At 30 sites of ten such defects in three compositions, r²SCAN's search was repeated with up to twice the starts and other random shakes. Of their 55 forms, 51 kept their energy within 0.05 eV. The other four differed by 0.3 to 0.5 eV (20 to 35% of r²SCAN's mean gap), two each way, so a search can miss a lower form. In cells four times as large, relaxed again in r²SCAN at the lower cutoff and with no new search, 55 formation energies moved by 0.13 eV, and 39 levels by 0.12 (root mean squares; both about 9% of that gap). Those of charged added O, of two holes and of two trapped electrons moved by up to 0.5. At the same structures, 16 r²SCAN levels differed in VASP by 0.04 eV, and 47 formation energies by 0.08 (root mean squares; 3 and 6% of that gap). From each method's conduction edge, 27 two-electron levels of added O, and of N, F or Cl in an O's place, lay on average 0.60 eV higher in r²SCAN than in the RPA with G₀W₀'s edge, and 0.42 higher in HSE06 (20 and 14% of G₀W₀'s gap). DD-PBE0's and HISS's differed from the RPA's by 2 and 4% of it (root mean squares). No energy or level of this defect in an amorphous film was compared with a measurement, so those and their trends with composition are unchecked. In crystals, the enthalpies of making Zn₃N₂, GaN and InN from their metals' oxides and N₂, with O₂ given off, were compared with measured ones, at 298 K and with r²SCAN's harmonic modes. HSE06's were 8% too low (0.39 eV for each N; a root mean square), which misses our bar of 0.2 eV, DD-PBE0's 8%, r²SCAN's 6% and HISS's 3%. HSE06's changes between metals were off by 22% of the measured changes, within our bar of 50%. In crystalline ZnO, the (0/−1) level's depth under the conduction edge was compared with a measured optical threshold. HSE06's was 45% too shallow (0.95 eV), which misses our bar of 0.3 eV, r²SCAN's 72%, DD-PBE0's 30% and HISS's 27%, though a threshold can overstate a level's depth. There HSE06 puts most of the neutral form's hole on N, as is observed. The level's change between oxides is unchecked. HSE06's gap of amorphous InGaZnO₄ is 21% under measured ones, and DD-PBE0's and HISS's are 8 to 9% over."], "members": [{"member": "cell 1, site 130 (In3)", "r²SCAN": 0.72, "HSE06": 1.67, "DD-PBE0": 2.05, "HISS": 2.17, "HSE06, relaxed": 1.7}, {"member": "cell 1, site 141 (In4)", "r²SCAN": 0.19, "HSE06": 1.08, "DD-PBE0": 1.47, "HISS": 1.51, "HSE06, relaxed": 1.12}, {"member": "cell 2, site 77 (In2GaZn)", "r²SCAN": 1.01, "HSE06": 1.85, "DD-PBE0": 2.24, "HISS": 2.31, "HSE06, relaxed": 1.89}, {"member": "cell 2, site 94 (In3)", "note": "One of its forms is shallow in r²SCAN.", "r²SCAN": 1.02, "HSE06": 1.94, "DD-PBE0": 2.33, "HISS": 2.46, "HSE06, relaxed": 1.97}, {"member": "cell 3, site 150 (In3Zn)", "r²SCAN": 0.68, "HSE06": 1.54, "DD-PBE0": 1.92, "HISS": 1.95, "HSE06, relaxed": 1.58}, {"member": "cell 3, site 87 (In4)", "r²SCAN": 0.9, "HSE06": 1.82, "DD-PBE0": 2.2, "HISS": 2.35, "HSE06, relaxed": 1.86}, {"member": "cell 4, site 117 (In3)", "note": "Its charges' forms lie 2.2 Å apart.", "r²SCAN": 0.78, "HSE06": 1.67, "DD-PBE0": 2.05, "HISS": 2.13, "HSE06, relaxed": 1.69}, {"member": "cell 4, site 130 (In2Ga)", "note": "One of its forms is shallow in r²SCAN.", "r²SCAN": 0.71, "HSE06": 1.7, "DD-PBE0": 2.09, "HISS": 2.24, "HSE06, relaxed": 1.74}, {"member": "cell 5, site 167 (In3Zn)", "r²SCAN": 0.68, "HSE06": 1.57, "DD-PBE0": 1.95, "HISS": 2.02, "HSE06, relaxed": 1.63}, {"member": "cell 5, site 176 (In2Ga)", "r²SCAN": 0.53, "HSE06": 1.41, "DD-PBE0": 1.79, "HISS": 1.85, "HSE06, relaxed": 1.48}, {"member": "cell 6, site 122 (Ga2Zn)", "note": "Its defect led to a lower form of the cell.", "r²SCAN": 1.26, "HSE06": 2.14, "DD-PBE0": 2.52, "HISS": 2.6}, {"member": "cell 6, site 79 (In4)", "note": "Its defect led to a lower form of the cell.", "r²SCAN": 0.63, "HSE06": 1.64, "DD-PBE0": 2.02, "HISS": 2.29}, {"member": "cell 7, site 116 (In3Ga)", "r²SCAN": 0.42, "HSE06": 1.25, "DD-PBE0": 1.63, "HISS": 1.69}, {"member": "cell 7, site 153 (InGaZn)", "r²SCAN": 1.21, "HSE06": 1.96, "DD-PBE0": 2.34, "HISS": 2.39, "HSE06, relaxed": 1.84}], "agreement": {"margin": 0.05, "all methods": {"on_each_member's_sign": {"agree": 14, "disagree": 0}, "on_each_pair's_order": {"agree": 71, "disagree": 4, "too_close_to_tell": 16}}, "HSE06 against r²SCAN": {"on_each_member's_sign": {"agree": 14, "disagree": 0}, "on_each_pair's_order": {"agree": 75, "disagree": 0, "too_close_to_tell": 16}, "mean_difference": 0.893, "mean_absolute_difference_as_percent_of_the_mean_size": 116.4, "mean_absolute_difference_in_changes_between_members_as_percent_of_their_mean_size": 21.8}, "DD-PBE0 against r²SCAN": {"on_each_member's_sign": {"agree": 14, "disagree": 0}, "on_each_pair's_order": {"agree": 75, "disagree": 0, "too_close_to_tell": 16}, "mean_difference": 1.28, "mean_absolute_difference_as_percent_of_the_mean_size": 166.3, "mean_absolute_difference_in_changes_between_members_as_percent_of_their_mean_size": 22.2}, "HISS against r²SCAN": {"on_each_member's_sign": {"agree": 14, "disagree": 0}, "on_each_pair's_order": {"agree": 72, "disagree": 4, "too_close_to_tell": 15}, "mean_difference": 1.37, "mean_absolute_difference_as_percent_of_the_mean_size": 179.0, "mean_absolute_difference_in_changes_between_members_as_percent_of_their_mean_size": 40.1}, "HSE06, relaxed against r²SCAN": {"on_each_member's_sign": {"agree": 11, "disagree": 0}, "on_each_pair's_order": {"agree": 42, "disagree": 1, "too_close_to_tell": 12}, "mean_difference": 0.915, "mean_absolute_difference_as_percent_of_the_mean_size": 119.5, "mean_absolute_difference_in_changes_between_members_as_percent_of_their_mean_size": 31.3}}}, {"quantity": "the level (+1/0) over the valence edge, in eV", "methods_and_checks": ["Plane-wave PAW DFT in our DFT code, in periodic amorphous cells of about 72 metal atoms that a learned potential quenched and r²SCAN relaxed. r²SCAN found the structures, and the hybrids are single points there. DD-PBE0 has 1/ε∞ of exact exchange, and HISS is a double range-separated hybrid. Each site is an O that was chosen at random, apart from its cell's others. \"HSE06, relaxed\" is no single point, but has each structure converged again in HSE06. At each charge DFT relaxed starting structures about the site. Where a first round of those gave a form of the wanted sort, with an even number of electrons, a learned potential proposed more. The lowest form of that sort was taken, which needn't be the lowest in the cell. Where hops were searched, it then settled, step by step, into any lower minimum that it reaches with its charge kept, either over less than 0.2 eV or, if that minimum is no hop away, by a way no higher than its lowest hop. The film wasn't annealed about it. At −1 it's the ion N³⁻ at the chosen O's site, or within 2.5 Å of it. At 0 that N has one hole, and at +1 it's bonded to a neighbouring O, wherever the two then lie. A lone N with two holes, or one that is bonded to several O, wasn't searched. A single hole counts as trapped if two atoms have at least 0.45 of its spin in r²SCAN, by Hirshfeld's moments. r²SCAN tends to spread a hole, and to distort the film too little about it. It may find none where a hybrid would, and the hybrids' single points may bind one too weakly. That, or a missed form, would make the correlation energy U too low. A formation energy has the Fermi level at the same method's conduction edge, counts N from ½N₂ and O from ½O₂ at rest, and has Kumagai and Oba's correction for a charge's images. A level (q/q′) is the Fermi level at which those charges' lowest forms tie. Unless they say otherwise, levels are counted from the same method's conduction edge in the perfect cell, with its atoms at rest, so a positive one is in the band. The valence edge is that cell's highest filled level, and a level under it means that the holes would rather be in the band. Two charges' forms may lie at different places, and what is calculated from both then includes the energy of that move. A site that has no such form, as one that traps nothing, has no value. At 30 sites of ten such defects in three compositions, r²SCAN's search was repeated with up to twice the starts and other random shakes. Of their 55 forms, 51 kept their energy within 0.05 eV. The other four differed by 0.3 to 0.5 eV (20 to 35% of r²SCAN's mean gap), two each way, so a search can miss a lower form. In cells four times as large, relaxed again in r²SCAN at the lower cutoff and with no new search, 55 formation energies moved by 0.13 eV, and 39 levels by 0.12 (root mean squares; both about 9% of that gap). Those of charged added O, of two holes and of two trapped electrons moved by up to 0.5. At the same structures, 16 r²SCAN levels differed in VASP by 0.04 eV, and 47 formation energies by 0.08 (root mean squares; 3 and 6% of that gap). From each method's conduction edge, 27 two-electron levels of added O, and of N, F or Cl in an O's place, lay on average 0.60 eV higher in r²SCAN than in the RPA with G₀W₀'s edge, and 0.42 higher in HSE06 (20 and 14% of G₀W₀'s gap). DD-PBE0's and HISS's differed from the RPA's by 2 and 4% of it (root mean squares). No energy or level of this defect in an amorphous film was compared with a measurement, so those and their trends with composition are unchecked. In crystals, the enthalpies of making Zn₃N₂, GaN and InN from their metals' oxides and N₂, with O₂ given off, were compared with measured ones, at 298 K and with r²SCAN's harmonic modes. HSE06's were 8% too low (0.39 eV for each N; a root mean square), which misses our bar of 0.2 eV, DD-PBE0's 8%, r²SCAN's 6% and HISS's 3%. HSE06's changes between metals were off by 22% of the measured changes, within our bar of 50%. In crystalline ZnO, the (0/−1) level's depth under the conduction edge was compared with a measured optical threshold. HSE06's was 45% too shallow (0.95 eV), which misses our bar of 0.3 eV, r²SCAN's 72%, DD-PBE0's 30% and HISS's 27%, though a threshold can overstate a level's depth. There HSE06 puts most of the neutral form's hole on N, as is observed. The level's change between oxides is unchecked. HSE06's gap of amorphous InGaZnO₄ is 21% under measured ones, and DD-PBE0's and HISS's are 8 to 9% over."], "members": [{"member": "cell 1, site 130 (In3)", "r²SCAN": 0.46, "HSE06": 1.49, "DD-PBE0": 1.87, "HISS": 1.81, "HSE06, relaxed": 1.54}, {"member": "cell 1, site 141 (In4)", "r²SCAN": 0.04, "HSE06": 1.14, "DD-PBE0": 1.52, "HISS": 1.49, "HSE06, relaxed": 1.18}, {"member": "cell 2, site 77 (In2GaZn)", "r²SCAN": 0.77, "HSE06": 1.71, "DD-PBE0": 2.08, "HISS": 1.96, "HSE06, relaxed": 1.76}, {"member": "cell 2, site 94 (In3)", "r²SCAN": 0.36, "HSE06": 1.36, "DD-PBE0": 1.73, "HISS": 1.69, "HSE06, relaxed": 1.41}, {"member": "cell 3, site 150 (In3Zn)", "r²SCAN": 0.83, "HSE06": 1.81, "DD-PBE0": 2.19, "HISS": 2.09}, {"member": "cell 3, site 87 (In4)", "r²SCAN": 1.12, "HSE06": 2.1, "DD-PBE0": 2.48, "HISS": 2.47, "HSE06, relaxed": 2.13}, {"member": "cell 4, site 117 (In3)", "r²SCAN": 0.58, "HSE06": 1.57, "DD-PBE0": 1.95, "HISS": 1.85, "HSE06, relaxed": 1.61}, {"member": "cell 4, site 130 (In2Ga)", "r²SCAN": 0.23, "HSE06": 1.38, "DD-PBE0": 1.75, "HISS": 1.78, "HSE06, relaxed": 1.45}, {"member": "cell 5, site 167 (In3Zn)", "r²SCAN": 0.76, "HSE06": 1.79, "DD-PBE0": 2.16, "HISS": 2.05, "HSE06, relaxed": 1.84}, {"member": "cell 5, site 176 (In2Ga)", "r²SCAN": 0.47, "HSE06": 1.49, "DD-PBE0": 1.86, "HISS": 1.78, "HSE06, relaxed": 1.57}, {"member": "cell 6, site 122 (Ga2Zn)", "note": "Its defect led to a lower form of the cell.", "r²SCAN": 1.06, "HSE06": 2.12, "DD-PBE0": 2.5, "HISS": 2.49}, {"member": "cell 6, site 79 (In4)", "note": "Its defect led to a lower form of the cell.", "r²SCAN": 0.67, "HSE06": 1.9, "DD-PBE0": 2.27, "HISS": 2.46}, {"member": "cell 7, site 116 (In3Ga)", "r²SCAN": 0.53, "HSE06": 1.59, "DD-PBE0": 1.97, "HISS": 1.98}, {"member": "cell 7, site 153 (InGaZn)", "r²SCAN": 0.81, "HSE06": 1.68, "DD-PBE0": 2.05, "HISS": 1.97}], "agreement": {"margin": 0.05, "all methods": {"on_each_member's_sign": {"agree": 13, "disagree": 0, "too_close_to_tell": 1}, "on_each_pair's_order": {"agree": 70, "disagree": 5, "too_close_to_tell": 16}}, "HSE06 against r²SCAN": {"on_each_member's_sign": {"agree": 13, "disagree": 0, "too_close_to_tell": 1}, "on_each_pair's_order": {"agree": 78, "disagree": 4, "too_close_to_tell": 9}, "mean_difference": 1.03, "mean_absolute_difference_as_percent_of_the_mean_size": 166.2, "mean_absolute_difference_in_changes_between_members_as_percent_of_their_mean_size": 28.3}, "DD-PBE0 against r²SCAN": {"on_each_member's_sign": {"agree": 13, "disagree": 0, "too_close_to_tell": 1}, "on_each_pair's_order": {"agree": 78, "disagree": 4, "too_close_to_tell": 9}, "mean_difference": 1.41, "mean_absolute_difference_as_percent_of_the_mean_size": 226.6, "mean_absolute_difference_in_changes_between_members_as_percent_of_their_mean_size": 28.4}, "HISS against r²SCAN": {"on_each_member's_sign": {"agree": 13, "disagree": 0, "too_close_to_tell": 1}, "on_each_pair's_order": {"agree": 71, "disagree": 5, "too_close_to_tell": 15}, "mean_difference": 1.37, "mean_absolute_difference_as_percent_of_the_mean_size": 220.7, "mean_absolute_difference_in_changes_between_members_as_percent_of_their_mean_size": 49.7}, "HSE06, relaxed against r²SCAN": {"on_each_member's_sign": {"agree": 8, "disagree": 0, "too_close_to_tell": 1}, "on_each_pair's_order": {"agree": 32, "disagree": 0, "too_close_to_tell": 4}, "mean_difference": 1.08, "mean_absolute_difference_as_percent_of_the_mean_size": 202.5, "mean_absolute_difference_in_changes_between_members_as_percent_of_their_mean_size": 21.6}}}, {"quantity": "the level (0/−1) over the valence edge, in eV", "methods_and_checks": ["Plane-wave PAW DFT in our DFT code, in periodic amorphous cells of about 72 metal atoms that a learned potential quenched and r²SCAN relaxed. r²SCAN found the structures, and the hybrids are single points there. DD-PBE0 has 1/ε∞ of exact exchange, and HISS is a double range-separated hybrid. Each site is an O that was chosen at random, apart from its cell's others. \"HSE06, relaxed\" is no single point, but has each structure converged again in HSE06. At each charge DFT relaxed starting structures about the site. Where a first round of those gave a form of the wanted sort, with an even number of electrons, a learned potential proposed more. The lowest form of that sort was taken, which needn't be the lowest in the cell. Where hops were searched, it then settled, step by step, into any lower minimum that it reaches with its charge kept, either over less than 0.2 eV or, if that minimum is no hop away, by a way no higher than its lowest hop. The film wasn't annealed about it. At −1 it's the ion N³⁻ at the chosen O's site, or within 2.5 Å of it. At 0 that N has one hole, and at +1 it's bonded to a neighbouring O, wherever the two then lie. A lone N with two holes, or one that is bonded to several O, wasn't searched. A single hole counts as trapped if two atoms have at least 0.45 of its spin in r²SCAN, by Hirshfeld's moments. r²SCAN tends to spread a hole, and to distort the film too little about it. It may find none where a hybrid would, and the hybrids' single points may bind one too weakly. That, or a missed form, would make the correlation energy U too low. A formation energy has the Fermi level at the same method's conduction edge, counts N from ½N₂ and O from ½O₂ at rest, and has Kumagai and Oba's correction for a charge's images. A level (q/q′) is the Fermi level at which those charges' lowest forms tie. Unless they say otherwise, levels are counted from the same method's conduction edge in the perfect cell, with its atoms at rest, so a positive one is in the band. The valence edge is that cell's highest filled level, and a level under it means that the holes would rather be in the band. Two charges' forms may lie at different places, and what is calculated from both then includes the energy of that move. A site that has no such form, as one that traps nothing, has no value. At 30 sites of ten such defects in three compositions, r²SCAN's search was repeated with up to twice the starts and other random shakes. Of their 55 forms, 51 kept their energy within 0.05 eV. The other four differed by 0.3 to 0.5 eV (20 to 35% of r²SCAN's mean gap), two each way, so a search can miss a lower form. In cells four times as large, relaxed again in r²SCAN at the lower cutoff and with no new search, 55 formation energies moved by 0.13 eV, and 39 levels by 0.12 (root mean squares; both about 9% of that gap). Those of charged added O, of two holes and of two trapped electrons moved by up to 0.5. At the same structures, 16 r²SCAN levels differed in VASP by 0.04 eV, and 47 formation energies by 0.08 (root mean squares; 3 and 6% of that gap). From each method's conduction edge, 27 two-electron levels of added O, and of N, F or Cl in an O's place, lay on average 0.60 eV higher in r²SCAN than in the RPA with G₀W₀'s edge, and 0.42 higher in HSE06 (20 and 14% of G₀W₀'s gap). DD-PBE0's and HISS's differed from the RPA's by 2 and 4% of it (root mean squares). No energy or level of this defect in an amorphous film was compared with a measurement, so those and their trends with composition are unchecked. In crystals, the enthalpies of making Zn₃N₂, GaN and InN from their metals' oxides and N₂, with O₂ given off, were compared with measured ones, at 298 K and with r²SCAN's harmonic modes. HSE06's were 8% too low (0.39 eV for each N; a root mean square), which misses our bar of 0.2 eV, DD-PBE0's 8%, r²SCAN's 6% and HISS's 3%. HSE06's changes between metals were off by 22% of the measured changes, within our bar of 50%. In crystalline ZnO, the (0/−1) level's depth under the conduction edge was compared with a measured optical threshold. HSE06's was 45% too shallow (0.95 eV), which misses our bar of 0.3 eV, r²SCAN's 72%, DD-PBE0's 30% and HISS's 27%, though a threshold can overstate a level's depth. There HSE06 puts most of the neutral form's hole on N, as is observed. The level's change between oxides is unchecked. HSE06's gap of amorphous InGaZnO₄ is 21% under measured ones, and DD-PBE0's and HISS's are 8 to 9% over."], "members": [{"member": "cell 1, site 130 (In3)", "r²SCAN": 0.98, "HSE06": 1.84, "DD-PBE0": 2.24, "HISS": 2.53, "HSE06, relaxed": 1.87}, {"member": "cell 1, site 141 (In4)", "r²SCAN": 0.34, "HSE06": 1.03, "DD-PBE0": 1.41, "HISS": 1.54, "HSE06, relaxed": 1.07}, {"member": "cell 2, site 77 (In2GaZn)", "r²SCAN": 1.25, "HSE06": 2.0, "DD-PBE0": 2.39, "HISS": 2.66, "HSE06, relaxed": 2.03}, {"member": "cell 2, site 94 (In3)", "note": "One of its forms is shallow in r²SCAN.", "r²SCAN": 1.69, "HSE06": 2.52, "DD-PBE0": 2.92, "HISS": 3.22, "HSE06, relaxed": 2.54}, {"member": "cell 3, site 150 (In3Zn)", "r²SCAN": 0.53, "HSE06": 1.26, "DD-PBE0": 1.65, "HISS": 1.81}, {"member": "cell 3, site 87 (In4)", "r²SCAN": 0.68, "HSE06": 1.53, "DD-PBE0": 1.93, "HISS": 2.22, "HSE06, relaxed": 1.58}, {"member": "cell 4, site 117 (In3)", "r²SCAN": 0.98, "HSE06": 1.76, "DD-PBE0": 2.16, "HISS": 2.42, "HSE06, relaxed": 1.77}, {"member": "cell 4, site 130 (In2Ga)", "note": "One of its forms is shallow in r²SCAN.", "r²SCAN": 1.19, "HSE06": 2.03, "DD-PBE0": 2.43, "HISS": 2.71, "HSE06, relaxed": 2.04}, {"member": "cell 5, site 167 (In3Zn)", "r²SCAN": 0.6, "HSE06": 1.35, "DD-PBE0": 1.74, "HISS": 1.98, "HSE06, relaxed": 1.41}, {"member": "cell 5, site 176 (In2Ga)", "r²SCAN": 0.6, "HSE06": 1.33, "DD-PBE0": 1.72, "HISS": 1.92, "HSE06, relaxed": 1.38}, {"member": "cell 6, site 122 (Ga2Zn)", "note": "Its defect led to a lower form of the cell.", "r²SCAN": 1.45, "HSE06": 2.16, "DD-PBE0": 2.55, "HISS": 2.71, "HSE06, relaxed": 2.19}, {"member": "cell 6, site 79 (In4)", "note": "Its defect led to a lower form of the cell.", "r²SCAN": 0.59, "HSE06": 1.38, "DD-PBE0": 1.78, "HISS": 2.12, "HSE06, relaxed": 1.4}, {"member": "cell 7, site 116 (In3Ga)", "r²SCAN": 0.3, "HSE06": 0.9, "DD-PBE0": 1.29, "HISS": 1.4}, {"member": "cell 7, site 153 (InGaZn)", "r²SCAN": 1.62, "HSE06": 2.25, "DD-PBE0": 2.64, "HISS": 2.8}], "agreement": {"margin": 0.05, "all methods": {"on_each_member's_sign": {"agree": 14, "disagree": 0}, "on_each_pair's_order": {"agree": 83, "disagree": 0, "too_close_to_tell": 8}}, "HSE06 against r²SCAN": {"on_each_member's_sign": {"agree": 14, "disagree": 0}, "on_each_pair's_order": {"agree": 85, "disagree": 0, "too_close_to_tell": 6}, "mean_difference": 0.753, "mean_absolute_difference_as_percent_of_the_mean_size": 82.3, "mean_absolute_difference_in_changes_between_members_as_percent_of_their_mean_size": 17.1}, "DD-PBE0 against r²SCAN": {"on_each_member's_sign": {"agree": 14, "disagree": 0}, "on_each_pair's_order": {"agree": 85, "disagree": 0, "too_close_to_tell": 6}, "mean_difference": 1.15, "mean_absolute_difference_as_percent_of_the_mean_size": 125.4, "mean_absolute_difference_in_changes_between_members_as_percent_of_their_mean_size": 18.2}, "HISS against r²SCAN": {"on_each_member's_sign": {"agree": 14, "disagree": 0}, "on_each_pair's_order": {"agree": 83, "disagree": 0, "too_close_to_tell": 8}, "mean_difference": 1.37, "mean_absolute_difference_as_percent_of_the_mean_size": 150.3, "mean_absolute_difference_in_changes_between_members_as_percent_of_their_mean_size": 32.9}, "HSE06, relaxed against r²SCAN": {"on_each_member's_sign": {"agree": 11, "disagree": 0}, "on_each_pair's_order": {"agree": 50, "disagree": 0, "too_close_to_tell": 5}, "mean_difference": 0.812, "mean_absolute_difference_as_percent_of_the_mean_size": 86.3, "mean_absolute_difference_in_changes_between_members_as_percent_of_their_mean_size": 13.4}}}, {"quantity": "the correlation energy U, which is the second electron's level less the first's, in eV", "methods_and_checks": ["Plane-wave PAW DFT in our DFT code, in periodic amorphous cells of about 72 metal atoms that a learned potential quenched and r²SCAN relaxed. r²SCAN found the structures, and the hybrids are single points there. DD-PBE0 has 1/ε∞ of exact exchange, and HISS is a double range-separated hybrid. Each site is an O that was chosen at random, apart from its cell's others. \"HSE06, relaxed\" is no single point, but has each structure converged again in HSE06. At each charge DFT relaxed starting structures about the site. Where a first round of those gave a form of the wanted sort, with an even number of electrons, a learned potential proposed more. The lowest form of that sort was taken, which needn't be the lowest in the cell. Where hops were searched, it then settled, step by step, into any lower minimum that it reaches with its charge kept, either over less than 0.2 eV or, if that minimum is no hop away, by a way no higher than its lowest hop. The film wasn't annealed about it. At −1 it's the ion N³⁻ at the chosen O's site, or within 2.5 Å of it. At 0 that N has one hole, and at +1 it's bonded to a neighbouring O, wherever the two then lie. A lone N with two holes, or one that is bonded to several O, wasn't searched. A single hole counts as trapped if two atoms have at least 0.45 of its spin in r²SCAN, by Hirshfeld's moments. r²SCAN tends to spread a hole, and to distort the film too little about it. It may find none where a hybrid would, and the hybrids' single points may bind one too weakly. That, or a missed form, would make the correlation energy U too low. A formation energy has the Fermi level at the same method's conduction edge, counts N from ½N₂ and O from ½O₂ at rest, and has Kumagai and Oba's correction for a charge's images. A level (q/q′) is the Fermi level at which those charges' lowest forms tie. Unless they say otherwise, levels are counted from the same method's conduction edge in the perfect cell, with its atoms at rest, so a positive one is in the band. The valence edge is that cell's highest filled level, and a level under it means that the holes would rather be in the band. Two charges' forms may lie at different places, and what is calculated from both then includes the energy of that move. A site that has no such form, as one that traps nothing, has no value. At 30 sites of ten such defects in three compositions, r²SCAN's search was repeated with up to twice the starts and other random shakes. Of their 55 forms, 51 kept their energy within 0.05 eV. The other four differed by 0.3 to 0.5 eV (20 to 35% of r²SCAN's mean gap), two each way, so a search can miss a lower form. In cells four times as large, relaxed again in r²SCAN at the lower cutoff and with no new search, 55 formation energies moved by 0.13 eV, and 39 levels by 0.12 (root mean squares; both about 9% of that gap). Those of charged added O, of two holes and of two trapped electrons moved by up to 0.5. At the same structures, 16 r²SCAN levels differed in VASP by 0.04 eV, and 47 formation energies by 0.08 (root mean squares; 3 and 6% of that gap). From each method's conduction edge, 27 two-electron levels of added O, and of N, F or Cl in an O's place, lay on average 0.60 eV higher in r²SCAN than in the RPA with G₀W₀'s edge, and 0.42 higher in HSE06 (20 and 14% of G₀W₀'s gap). DD-PBE0's and HISS's differed from the RPA's by 2 and 4% of it (root mean squares). No energy or level of this defect in an amorphous film was compared with a measurement, so those and their trends with composition are unchecked. In crystals, the enthalpies of making Zn₃N₂, GaN and InN from their metals' oxides and N₂, with O₂ given off, were compared with measured ones, at 298 K and with r²SCAN's harmonic modes. HSE06's were 8% too low (0.39 eV for each N; a root mean square), which misses our bar of 0.2 eV, DD-PBE0's 8%, r²SCAN's 6% and HISS's 3%. HSE06's changes between metals were off by 22% of the measured changes, within our bar of 50%. In crystalline ZnO, the (0/−1) level's depth under the conduction edge was compared with a measured optical threshold. HSE06's was 45% too shallow (0.95 eV), which misses our bar of 0.3 eV, r²SCAN's 72%, DD-PBE0's 30% and HISS's 27%, though a threshold can overstate a level's depth. There HSE06 puts most of the neutral form's hole on N, as is observed. The level's change between oxides is unchecked. HSE06's gap of amorphous InGaZnO₄ is 21% under measured ones, and DD-PBE0's and HISS's are 8 to 9% over."], "members": [{"member": "cell 1, site 130 (In3)", "r²SCAN": 0.52, "HSE06": 0.35, "DD-PBE0": 0.37, "HISS": 0.71, "HSE06, relaxed": 0.33}, {"member": "cell 1, site 141 (In4)", "r²SCAN": 0.3, "HSE06": -0.11, "DD-PBE0": -0.1, "HISS": 0.05, "HSE06, relaxed": -0.11}, {"member": "cell 2, site 77 (In2GaZn)", "r²SCAN": 0.47, "HSE06": 0.29, "DD-PBE0": 0.31, "HISS": 0.69, "HSE06, relaxed": 0.27}, {"member": "cell 2, site 94 (In3)", "note": "One of its forms is shallow in r²SCAN.", "r²SCAN": 1.33, "HSE06": 1.16, "DD-PBE0": 1.19, "HISS": 1.53, "HSE06, relaxed": 1.13}, {"member": "cell 3, site 150 (In3Zn)", "r²SCAN": -0.31, "HSE06": -0.55, "DD-PBE0": -0.54, "HISS": -0.28}, {"member": "cell 3, site 87 (In4)", "r²SCAN": -0.44, "HSE06": -0.57, "DD-PBE0": -0.55, "HISS": -0.26, "HSE06, relaxed": -0.54}, {"member": "cell 4, site 117 (In3)", "note": "Its charges' forms lie up to 2.2 Å apart.", "r²SCAN": 0.41, "HSE06": 0.19, "DD-PBE0": 0.21, "HISS": 0.57, "HSE06, relaxed": 0.16}, {"member": "cell 4, site 130 (In2Ga)", "note": "One of its forms is shallow in r²SCAN.", "r²SCAN": 0.97, "HSE06": 0.65, "DD-PBE0": 0.68, "HISS": 0.93, "HSE06, relaxed": 0.6}, {"member": "cell 5, site 167 (In3Zn)", "r²SCAN": -0.16, "HSE06": -0.44, "DD-PBE0": -0.42, "HISS": -0.07, "HSE06, relaxed": -0.43}, {"member": "cell 5, site 176 (In2Ga)", "r²SCAN": 0.13, "HSE06": -0.16, "DD-PBE0": -0.14, "HISS": 0.14, "HSE06, relaxed": -0.19}, {"member": "cell 6, site 122 (Ga2Zn)", "note": "Its defect led to a lower form of the cell.", "r²SCAN": 0.39, "HSE06": 0.04, "DD-PBE0": 0.05, "HISS": 0.22}, {"member": "cell 6, site 79 (In4)", "note": "Its defect led to a lower form of the cell.", "r²SCAN": -0.07, "HSE06": -0.51, "DD-PBE0": -0.49, "HISS": -0.35}, {"member": "cell 7, site 116 (In3Ga)", "r²SCAN": -0.22, "HSE06": -0.69, "DD-PBE0": -0.69, "HISS": -0.58}, {"member": "cell 7, site 153 (InGaZn)", "r²SCAN": 0.81, "HSE06": 0.57, "DD-PBE0": 0.6, "HISS": 0.83}], "agreement": {"margin": 0.05, "all methods": {"on_each_member's_sign": {"agree": 11, "disagree": 2, "too_close_to_tell": 1}, "on_each_pair's_order": {"agree": 82, "disagree": 6, "too_close_to_tell": 3}}, "HSE06 against r²SCAN": {"on_each_member's_sign": {"agree": 11, "disagree": 2, "too_close_to_tell": 1}, "on_each_pair's_order": {"agree": 83, "disagree": 3, "too_close_to_tell": 5}, "mean_difference": -0.279, "mean_absolute_difference_as_percent_of_the_mean_size": 59.9, "mean_absolute_difference_in_changes_between_members_as_percent_of_their_mean_size": 20.9}, "DD-PBE0 against r²SCAN": {"on_each_member's_sign": {"agree": 11, "disagree": 2, "too_close_to_tell": 1}, "on_each_pair's_order": {"agree": 83, "disagree": 3, "too_close_to_tell": 5}, "mean_difference": -0.261, "mean_absolute_difference_as_percent_of_the_mean_size": 55.9, "mean_absolute_difference_in_changes_between_members_as_percent_of_their_mean_size": 21.8}, "HISS against r²SCAN": {"on_each_member's_sign": {"agree": 13, "disagree": 0, "too_close_to_tell": 1}, "on_each_pair's_order": {"agree": 82, "disagree": 6, "too_close_to_tell": 3}, "mean_difference": 0.0, "mean_absolute_difference_as_percent_of_the_mean_size": 33.7, "mean_absolute_difference_in_changes_between_members_as_percent_of_their_mean_size": 37.4}, "HSE06, relaxed against r²SCAN": {"on_each_member's_sign": {"agree": 7, "disagree": 2}, "on_each_pair's_order": {"agree": 35, "disagree": 0, "too_close_to_tell": 1}, "mean_difference": -0.257, "mean_absolute_difference_as_percent_of_the_mean_size": 48.8, "mean_absolute_difference_in_changes_between_members_as_percent_of_their_mean_size": 18.3}}}, {"quantity": "the formation energy at charge +1, in eV", "methods_and_checks": ["Plane-wave PAW DFT in our DFT code, in periodic amorphous cells of about 72 metal atoms that a learned potential quenched and r²SCAN relaxed. r²SCAN found the structures, and the hybrids are single points there. DD-PBE0 has 1/ε∞ of exact exchange, and HISS is a double range-separated hybrid. Each site is an O that was chosen at random, apart from its cell's others. \"HSE06, relaxed\" is no single point, but has each structure converged again in HSE06. At each charge DFT relaxed starting structures about the site. Where a first round of those gave a form of the wanted sort, with an even number of electrons, a learned potential proposed more. The lowest form of that sort was taken, which needn't be the lowest in the cell. Where hops were searched, it then settled, step by step, into any lower minimum that it reaches with its charge kept, either over less than 0.2 eV or, if that minimum is no hop away, by a way no higher than its lowest hop. The film wasn't annealed about it. At −1 it's the ion N³⁻ at the chosen O's site, or within 2.5 Å of it. At 0 that N has one hole, and at +1 it's bonded to a neighbouring O, wherever the two then lie. A lone N with two holes, or one that is bonded to several O, wasn't searched. A single hole counts as trapped if two atoms have at least 0.45 of its spin in r²SCAN, by Hirshfeld's moments. r²SCAN tends to spread a hole, and to distort the film too little about it. It may find none where a hybrid would, and the hybrids' single points may bind one too weakly. That, or a missed form, would make the correlation energy U too low. A formation energy has the Fermi level at the same method's conduction edge, counts N from ½N₂ and O from ½O₂ at rest, and has Kumagai and Oba's correction for a charge's images. A level (q/q′) is the Fermi level at which those charges' lowest forms tie. Unless they say otherwise, levels are counted from the same method's conduction edge in the perfect cell, with its atoms at rest, so a positive one is in the band. The valence edge is that cell's highest filled level, and a level under it means that the holes would rather be in the band. Two charges' forms may lie at different places, and what is calculated from both then includes the energy of that move. A site that has no such form, as one that traps nothing, has no value. At 30 sites of ten such defects in three compositions, r²SCAN's search was repeated with up to twice the starts and other random shakes. Of their 55 forms, 51 kept their energy within 0.05 eV. The other four differed by 0.3 to 0.5 eV (20 to 35% of r²SCAN's mean gap), two each way, so a search can miss a lower form. In cells four times as large, relaxed again in r²SCAN at the lower cutoff and with no new search, 55 formation energies moved by 0.13 eV, and 39 levels by 0.12 (root mean squares; both about 9% of that gap). Those of charged added O, of two holes and of two trapped electrons moved by up to 0.5. At the same structures, 16 r²SCAN levels differed in VASP by 0.04 eV, and 47 formation energies by 0.08 (root mean squares; 3 and 6% of that gap). From each method's conduction edge, 27 two-electron levels of added O, and of N, F or Cl in an O's place, lay on average 0.60 eV higher in r²SCAN than in the RPA with G₀W₀'s edge, and 0.42 higher in HSE06 (20 and 14% of G₀W₀'s gap). DD-PBE0's and HISS's differed from the RPA's by 2 and 4% of it (root mean squares). No energy or level of this defect in an amorphous film was compared with a measurement, so those and their trends with composition are unchecked. In crystals, the enthalpies of making Zn₃N₂, GaN and InN from their metals' oxides and N₂, with O₂ given off, were compared with measured ones, at 298 K and with r²SCAN's harmonic modes. HSE06's were 8% too low (0.39 eV for each N; a root mean square), which misses our bar of 0.2 eV, DD-PBE0's 8%, r²SCAN's 6% and HISS's 3%. HSE06's changes between metals were off by 22% of the measured changes, within our bar of 50%. In crystalline ZnO, the (0/−1) level's depth under the conduction edge was compared with a measured optical threshold. HSE06's was 45% too shallow (0.95 eV), which misses our bar of 0.3 eV, r²SCAN's 72%, DD-PBE0's 30% and HISS's 27%, though a threshold can overstate a level's depth. There HSE06 puts most of the neutral form's hole on N, as is observed. The level's change between oxides is unchecked. HSE06's gap of amorphous InGaZnO₄ is 21% under measured ones, and DD-PBE0's and HISS's are 8 to 9% over."], "members": [{"member": "cell 1, site 130 (In3)", "r²SCAN": 5.09, "HSE06": 5.11, "DD-PBE0": 5.43, "HISS": 5.76, "HSE06, relaxed": 5.13}, {"member": "cell 1, site 141 (In4)", "r²SCAN": 5.85, "HSE06": 5.91, "DD-PBE0": 6.23, "HISS": 6.63, "HSE06, relaxed": 5.93}, {"member": "cell 2, site 77 (In2GaZn)", "r²SCAN": 4.86, "HSE06": 5.04, "DD-PBE0": 5.35, "HISS": 5.78, "HSE06, relaxed": 5.05}, {"member": "cell 2, site 94 (In3)", "r²SCAN": 5.2, "HSE06": 5.22, "DD-PBE0": 5.54, "HISS": 5.83, "HSE06, relaxed": 5.24}, {"member": "cell 3, site 150 (In3Zn)", "r²SCAN": 4.8, "HSE06": 5.06, "DD-PBE0": 5.37, "HISS": 5.89, "HSE06, relaxed": 5.1}, {"member": "cell 3, site 87 (In4)", "HSE06": 4.49, "DD-PBE0": 4.8, "HISS": 5.04, "HSE06, relaxed": 4.56}, {"member": "cell 4, site 117 (In3)", "r²SCAN": 5.14, "HSE06": 5.23, "DD-PBE0": 5.55, "HISS": 5.95, "HSE06, relaxed": 5.25}, {"member": "cell 4, site 130 (In2Ga)", "r²SCAN": 5.21, "HSE06": 5.16, "DD-PBE0": 5.48, "HISS": 5.74, "HSE06, relaxed": 5.15}, {"member": "cell 5, site 167 (In3Zn)", "r²SCAN": 4.74, "HSE06": 4.78, "DD-PBE0": 5.1, "HISS": 5.5, "HSE06, relaxed": 4.83}, {"member": "cell 5, site 176 (In2Ga)", "r²SCAN": 5.19, "HSE06": 5.22, "DD-PBE0": 5.54, "HISS": 5.9, "HSE06, relaxed": 5.24}, {"member": "cell 6, site 122 (Ga2Zn)", "note": "Its defect led to a lower form of the cell."}, {"member": "cell 6, site 79 (In4)", "note": "Its defect led to a lower form of the cell.", "r²SCAN": 5.0, "HSE06": 4.78, "DD-PBE0": 5.11, "HISS": 5.23}, {"member": "cell 7, site 116 (In3Ga)", "r²SCAN": 5.49, "HSE06": 5.49, "DD-PBE0": 5.81, "HISS": 6.14}, {"member": "cell 7, site 153 (InGaZn)", "r²SCAN": 4.94, "HSE06": 5.11, "DD-PBE0": 5.43, "HISS": 5.77, "HSE06, relaxed": 5.3}]}, {"quantity": "the formation energy at charge 0, in eV", "methods_and_checks": ["Plane-wave PAW DFT in our DFT code, in periodic amorphous cells of about 72 metal atoms that a learned potential quenched and r²SCAN relaxed. r²SCAN found the structures, and the hybrids are single points there. DD-PBE0 has 1/ε∞ of exact exchange, and HISS is a double range-separated hybrid. Each site is an O that was chosen at random, apart from its cell's others. \"HSE06, relaxed\" is no single point, but has each structure converged again in HSE06. At each charge DFT relaxed starting structures about the site. Where a first round of those gave a form of the wanted sort, with an even number of electrons, a learned potential proposed more. The lowest form of that sort was taken, which needn't be the lowest in the cell. Where hops were searched, it then settled, step by step, into any lower minimum that it reaches with its charge kept, either over less than 0.2 eV or, if that minimum is no hop away, by a way no higher than its lowest hop. The film wasn't annealed about it. At −1 it's the ion N³⁻ at the chosen O's site, or within 2.5 Å of it. At 0 that N has one hole, and at +1 it's bonded to a neighbouring O, wherever the two then lie. A lone N with two holes, or one that is bonded to several O, wasn't searched. A single hole counts as trapped if two atoms have at least 0.45 of its spin in r²SCAN, by Hirshfeld's moments. r²SCAN tends to spread a hole, and to distort the film too little about it. It may find none where a hybrid would, and the hybrids' single points may bind one too weakly. That, or a missed form, would make the correlation energy U too low. A formation energy has the Fermi level at the same method's conduction edge, counts N from ½N₂ and O from ½O₂ at rest, and has Kumagai and Oba's correction for a charge's images. A level (q/q′) is the Fermi level at which those charges' lowest forms tie. Unless they say otherwise, levels are counted from the same method's conduction edge in the perfect cell, with its atoms at rest, so a positive one is in the band. The valence edge is that cell's highest filled level, and a level under it means that the holes would rather be in the band. Two charges' forms may lie at different places, and what is calculated from both then includes the energy of that move. A site that has no such form, as one that traps nothing, has no value. At 30 sites of ten such defects in three compositions, r²SCAN's search was repeated with up to twice the starts and other random shakes. Of their 55 forms, 51 kept their energy within 0.05 eV. The other four differed by 0.3 to 0.5 eV (20 to 35% of r²SCAN's mean gap), two each way, so a search can miss a lower form. In cells four times as large, relaxed again in r²SCAN at the lower cutoff and with no new search, 55 formation energies moved by 0.13 eV, and 39 levels by 0.12 (root mean squares; both about 9% of that gap). Those of charged added O, of two holes and of two trapped electrons moved by up to 0.5. At the same structures, 16 r²SCAN levels differed in VASP by 0.04 eV, and 47 formation energies by 0.08 (root mean squares; 3 and 6% of that gap). From each method's conduction edge, 27 two-electron levels of added O, and of N, F or Cl in an O's place, lay on average 0.60 eV higher in r²SCAN than in the RPA with G₀W₀'s edge, and 0.42 higher in HSE06 (20 and 14% of G₀W₀'s gap). DD-PBE0's and HISS's differed from the RPA's by 2 and 4% of it (root mean squares). No energy or level of this defect in an amorphous film was compared with a measurement, so those and their trends with composition are unchecked. In crystals, the enthalpies of making Zn₃N₂, GaN and InN from their metals' oxides and N₂, with O₂ given off, were compared with measured ones, at 298 K and with r²SCAN's harmonic modes. HSE06's were 8% too low (0.39 eV for each N; a root mean square), which misses our bar of 0.2 eV, DD-PBE0's 8%, r²SCAN's 6% and HISS's 3%. HSE06's changes between metals were off by 22% of the measured changes, within our bar of 50%. In crystalline ZnO, the (0/−1) level's depth under the conduction edge was compared with a measured optical threshold. HSE06's was 45% too shallow (0.95 eV), which misses our bar of 0.3 eV, r²SCAN's 72%, DD-PBE0's 30% and HISS's 27%, though a threshold can overstate a level's depth. There HSE06 puts most of the neutral form's hole on N, as is observed. The level's change between oxides is unchecked. HSE06's gap of amorphous InGaZnO₄ is 21% under measured ones, and DD-PBE0's and HISS's are 8 to 9% over."], "members": [{"member": "cell 1, site 130 (In3)", "r²SCAN": 4.52, "HSE06": 4.52, "DD-PBE0": 4.53, "HISS": 4.59, "HSE06, relaxed": 4.52}, {"member": "cell 1, site 141 (In4)", "r²SCAN": 4.86, "HSE06": 4.97, "DD-PBE0": 4.98, "HISS": 5.14, "HSE06, relaxed": 4.96}, {"member": "cell 2, site 77 (In2GaZn)", "note": "Its own metals are In2Zn.", "r²SCAN": 4.54, "HSE06": 4.64, "DD-PBE0": 4.64, "HISS": 4.74, "HSE06, relaxed": 4.63}, {"member": "cell 2, site 94 (In3)", "HSE06": 4.47, "DD-PBE0": 4.48, "HISS": 4.52, "HSE06, relaxed": 4.47}, {"member": "cell 3, site 150 (In3Zn)", "r²SCAN": 4.75, "HSE06": 4.93, "DD-PBE0": 4.94, "HISS": 5.14}, {"member": "cell 3, site 87 (In4)", "note": "Its own metals are In3.", "r²SCAN": 4.69, "HSE06": 4.66, "DD-PBE0": 4.66, "HISS": 4.67, "HSE06, relaxed": 4.66}, {"member": "cell 4, site 117 (In3)", "r²SCAN": 4.68, "HSE06": 4.73, "DD-PBE0": 4.73, "HISS": 4.82, "HSE06, relaxed": 4.72}, {"member": "cell 4, site 130 (In2Ga)", "r²SCAN": 4.4, "HISS": 4.54}, {"member": "cell 5, site 167 (In3Zn)", "note": "Its own metals are In2Zn.", "r²SCAN": 4.5, "HSE06": 4.56, "DD-PBE0": 4.56, "HISS": 4.64, "HSE06, relaxed": 4.55}, {"member": "cell 5, site 176 (In2Ga)", "r²SCAN": 4.67, "HSE06": 4.7, "DD-PBE0": 4.71, "HISS": 4.77, "HSE06, relaxed": 4.7}, {"member": "cell 6, site 122 (Ga2Zn)", "note": "Its defect led to a lower form of the cell."}, {"member": "cell 6, site 79 (In4)", "note": "Its defect led to a lower form of the cell.", "r²SCAN": 4.64, "HSE06": 4.65, "DD-PBE0": 4.66, "HISS": 4.71, "HSE06, relaxed": 4.65}, {"member": "cell 7, site 116 (In3Ga)", "r²SCAN": 4.86, "HSE06": 4.96, "DD-PBE0": 4.97, "HISS": 5.09}, {"member": "cell 7, site 153 (InGaZn)", "r²SCAN": 4.59, "HSE06": 4.66, "DD-PBE0": 4.66, "HISS": 4.71}]}, {"quantity": "the formation energy at charge −1, in eV", "methods_and_checks": ["Plane-wave PAW DFT in our DFT code, in periodic amorphous cells of about 72 metal atoms that a learned potential quenched and r²SCAN relaxed. r²SCAN found the structures, and the hybrids are single points there. DD-PBE0 has 1/ε∞ of exact exchange, and HISS is a double range-separated hybrid. Each site is an O that was chosen at random, apart from its cell's others. \"HSE06, relaxed\" is no single point, but has each structure converged again in HSE06. At each charge DFT relaxed starting structures about the site. Where a first round of those gave a form of the wanted sort, with an even number of electrons, a learned potential proposed more. The lowest form of that sort was taken, which needn't be the lowest in the cell. Where hops were searched, it then settled, step by step, into any lower minimum that it reaches with its charge kept, either over less than 0.2 eV or, if that minimum is no hop away, by a way no higher than its lowest hop. The film wasn't annealed about it. At −1 it's the ion N³⁻ at the chosen O's site, or within 2.5 Å of it. At 0 that N has one hole, and at +1 it's bonded to a neighbouring O, wherever the two then lie. A lone N with two holes, or one that is bonded to several O, wasn't searched. A single hole counts as trapped if two atoms have at least 0.45 of its spin in r²SCAN, by Hirshfeld's moments. r²SCAN tends to spread a hole, and to distort the film too little about it. It may find none where a hybrid would, and the hybrids' single points may bind one too weakly. That, or a missed form, would make the correlation energy U too low. A formation energy has the Fermi level at the same method's conduction edge, counts N from ½N₂ and O from ½O₂ at rest, and has Kumagai and Oba's correction for a charge's images. A level (q/q′) is the Fermi level at which those charges' lowest forms tie. Unless they say otherwise, levels are counted from the same method's conduction edge in the perfect cell, with its atoms at rest, so a positive one is in the band. The valence edge is that cell's highest filled level, and a level under it means that the holes would rather be in the band. Two charges' forms may lie at different places, and what is calculated from both then includes the energy of that move. A site that has no such form, as one that traps nothing, has no value. At 30 sites of ten such defects in three compositions, r²SCAN's search was repeated with up to twice the starts and other random shakes. Of their 55 forms, 51 kept their energy within 0.05 eV. The other four differed by 0.3 to 0.5 eV (20 to 35% of r²SCAN's mean gap), two each way, so a search can miss a lower form. In cells four times as large, relaxed again in r²SCAN at the lower cutoff and with no new search, 55 formation energies moved by 0.13 eV, and 39 levels by 0.12 (root mean squares; both about 9% of that gap). Those of charged added O, of two holes and of two trapped electrons moved by up to 0.5. At the same structures, 16 r²SCAN levels differed in VASP by 0.04 eV, and 47 formation energies by 0.08 (root mean squares; 3 and 6% of that gap). From each method's conduction edge, 27 two-electron levels of added O, and of N, F or Cl in an O's place, lay on average 0.60 eV higher in r²SCAN than in the RPA with G₀W₀'s edge, and 0.42 higher in HSE06 (20 and 14% of G₀W₀'s gap). DD-PBE0's and HISS's differed from the RPA's by 2 and 4% of it (root mean squares). No energy or level of this defect in an amorphous film was compared with a measurement, so those and their trends with composition are unchecked. In crystals, the enthalpies of making Zn₃N₂, GaN and InN from their metals' oxides and N₂, with O₂ given off, were compared with measured ones, at 298 K and with r²SCAN's harmonic modes. HSE06's were 8% too low (0.39 eV for each N; a root mean square), which misses our bar of 0.2 eV, DD-PBE0's 8%, r²SCAN's 6% and HISS's 3%. HSE06's changes between metals were off by 22% of the measured changes, within our bar of 50%. In crystalline ZnO, the (0/−1) level's depth under the conduction edge was compared with a measured optical threshold. HSE06's was 45% too shallow (0.95 eV), which misses our bar of 0.3 eV, r²SCAN's 72%, DD-PBE0's 30% and HISS's 27%, though a threshold can overstate a level's depth. There HSE06 puts most of the neutral form's hole on N, as is observed. The level's change between oxides is unchecked. HSE06's gap of amorphous InGaZnO₄ is 21% under measured ones, and DD-PBE0's and HISS's are 8 to 9% over."], "members": [{"member": "cell 1, site 130 (In3)", "note": "Its own metals are In4.", "r²SCAN": 4.47, "HSE06": 4.29, "DD-PBE0": 4.0, "HSE06, relaxed": 4.24}, {"member": "cell 1, site 141 (In4)", "HSE06": 3.92, "DD-PBE0": 3.63, "HISS": 3.69, "HSE06, relaxed": 3.87}, {"member": "cell 2, site 77 (In2GaZn)", "r²SCAN": 4.69, "HSE06": 4.53, "DD-PBE0": 4.24, "HISS": 4.4, "HSE06, relaxed": 4.49}, {"member": "cell 2, site 94 (In3)", "note": "One of its forms is shallow in r²SCAN.", "r²SCAN": 5.05, "HSE06": 4.89, "DD-PBE0": 4.6, "HISS": 4.75, "HSE06, relaxed": 4.84}, {"member": "cell 3, site 150 (In3Zn)", "HSE06": 4.26, "HISS": 4.11, "HSE06, relaxed": 4.23}, {"member": "cell 3, site 87 (In4)", "r²SCAN": 4.49, "HSE06": 4.26, "HSE06, relaxed": 4.23}, {"member": "cell 4, site 117 (In3)", "note": "Its own metals are In4.", "r²SCAN": 4.63, "HSE06": 4.41, "DD-PBE0": 4.13, "HISS": 4.27, "HSE06, relaxed": 4.36}, {"member": "cell 4, site 130 (In2Ga)", "note": "One of its forms is shallow in r²SCAN.", "r²SCAN": 4.57, "HSE06": 4.41, "DD-PBE0": 4.13, "HISS": 4.27, "HSE06, relaxed": 4.36}, {"member": "cell 5, site 167 (In3Zn)", "r²SCAN": 4.11, "HSE06": 3.9, "DD-PBE0": 3.61, "HISS": 3.71, "HSE06, relaxed": 3.85}, {"member": "cell 5, site 176 (In2Ga)", "note": "Its own metals are In3Ga.", "r²SCAN": 4.27, "HSE06": 4.02, "DD-PBE0": 3.73, "HISS": 3.78, "HSE06, relaxed": 3.96}, {"member": "cell 6, site 122 (Ga2Zn)", "note": "Its own metals are Ga3Zn. Its defect led to a lower form of the cell."}, {"member": "cell 6, site 79 (In4)", "note": "Its defect led to a lower form of the cell.", "HSE06": 4.0, "DD-PBE0": 3.72, "HISS": 3.84, "HSE06, relaxed": 3.96}, {"member": "cell 7, site 116 (In3Ga)", "r²SCAN": 4.01, "HSE06": 3.74, "DD-PBE0": 3.45, "HISS": 3.47}, {"member": "cell 7, site 153 (InGaZn)", "note": "Its own metals are In2GaZn. ", "r²SCAN": 5.05, "HSE06": 4.79, "DD-PBE0": 4.49, "HISS": 4.5, "HSE06, relaxed": 4.75}]}, {"quantity": "the energy of filling the same site's vacancy from ½N₂, from charge 0 to −1, with electrons at the conduction edge, in eV", "methods_and_checks": ["Plane-wave PAW DFT in our DFT code, in periodic amorphous cells of about 72 metal atoms that a learned potential quenched and r²SCAN relaxed. r²SCAN found the structures, and the hybrids are single points there. DD-PBE0 has 1/ε∞ of exact exchange, and HISS is a double range-separated hybrid. Each site is an O that was chosen at random, apart from its cell's others. \"HSE06, relaxed\" is no single point, but has each structure converged again in HSE06. At each charge DFT relaxed starting structures about the site. Where a first round of those gave a form of the wanted sort, with an even number of electrons, a learned potential proposed more. The lowest form of that sort was taken, which needn't be the lowest in the cell. Where hops were searched, it then settled, step by step, into any lower minimum that it reaches with its charge kept, either over less than 0.2 eV or, if that minimum is no hop away, by a way no higher than its lowest hop. The film wasn't annealed about it. At −1 it's the ion N³⁻ at the chosen O's site, or within 2.5 Å of it. At 0 that N has one hole, and at +1 it's bonded to a neighbouring O, wherever the two then lie. A lone N with two holes, or one that is bonded to several O, wasn't searched. A single hole counts as trapped if two atoms have at least 0.45 of its spin in r²SCAN, by Hirshfeld's moments. r²SCAN tends to spread a hole, and to distort the film too little about it. It may find none where a hybrid would, and the hybrids' single points may bind one too weakly. That, or a missed form, would make the correlation energy U too low. A formation energy has the Fermi level at the same method's conduction edge, counts N from ½N₂ and O from ½O₂ at rest, and has Kumagai and Oba's correction for a charge's images. A level (q/q′) is the Fermi level at which those charges' lowest forms tie. Unless they say otherwise, levels are counted from the same method's conduction edge in the perfect cell, with its atoms at rest, so a positive one is in the band. The valence edge is that cell's highest filled level, and a level under it means that the holes would rather be in the band. Two charges' forms may lie at different places, and what is calculated from both then includes the energy of that move. A site that has no such form, as one that traps nothing, has no value. At 30 sites of ten such defects in three compositions, r²SCAN's search was repeated with up to twice the starts and other random shakes. Of their 55 forms, 51 kept their energy within 0.05 eV. The other four differed by 0.3 to 0.5 eV (20 to 35% of r²SCAN's mean gap), two each way, so a search can miss a lower form. In cells four times as large, relaxed again in r²SCAN at the lower cutoff and with no new search, 55 formation energies moved by 0.13 eV, and 39 levels by 0.12 (root mean squares; both about 9% of that gap). Those of charged added O, of two holes and of two trapped electrons moved by up to 0.5. At the same structures, 16 r²SCAN levels differed in VASP by 0.04 eV, and 47 formation energies by 0.08 (root mean squares; 3 and 6% of that gap). From each method's conduction edge, 27 two-electron levels of added O, and of N, F or Cl in an O's place, lay on average 0.60 eV higher in r²SCAN than in the RPA with G₀W₀'s edge, and 0.42 higher in HSE06 (20 and 14% of G₀W₀'s gap). DD-PBE0's and HISS's differed from the RPA's by 2 and 4% of it (root mean squares). No energy or level of this defect in an amorphous film was compared with a measurement, so those and their trends with composition are unchecked. In crystals, the enthalpies of making Zn₃N₂, GaN and InN from their metals' oxides and N₂, with O₂ given off, were compared with measured ones, at 298 K and with r²SCAN's harmonic modes. HSE06's were 8% too low (0.39 eV for each N; a root mean square), which misses our bar of 0.2 eV, DD-PBE0's 8%, r²SCAN's 6% and HISS's 3%. HSE06's changes between metals were off by 22% of the measured changes, within our bar of 50%. In crystalline ZnO, the (0/−1) level's depth under the conduction edge was compared with a measured optical threshold. HSE06's was 45% too shallow (0.95 eV), which misses our bar of 0.3 eV, r²SCAN's 72%, DD-PBE0's 30% and HISS's 27%, though a threshold can overstate a level's depth. There HSE06 puts most of the neutral form's hole on N, as is observed. The level's change between oxides is unchecked. HSE06's gap of amorphous InGaZnO₄ is 21% under measured ones, and DD-PBE0's and HISS's are 8 to 9% over."], "members": [{"member": "cell 1, site 130 (In3)", "note": "The bare vacancy is shallow in r²SCAN.", "r²SCAN": 0.91, "HSE06": 0.94, "DD-PBE0": 0.62, "HISS": 0.29, "HSE06, relaxed": 0.9}, {"member": "cell 1, site 141 (In4)", "r²SCAN": 0.16, "HSE06": 0.18, "DD-PBE0": -0.13, "HISS": -0.51, "HSE06, relaxed": 0.14}, {"member": "cell 2, site 94 (In3)", "note": "The bare vacancy is shallow in r²SCAN.", "r²SCAN": 1.57, "HSE06": 1.6, "DD-PBE0": 1.29, "HISS": 1.0, "HSE06, relaxed": 1.56}, {"member": "cell 3, site 87 (In4)", "note": "The bare vacancy is shallow in r²SCAN.", "r²SCAN": 1.06, "HSE06": 1.04, "DD-PBE0": 0.7, "HISS": 0.34, "HSE06, relaxed": 1.02}, {"member": "cell 4, site 117 (In3)", "r²SCAN": 1.86, "HSE06": 1.81, "DD-PBE0": 1.51, "HISS": 1.19, "HSE06, relaxed": 1.77}, {"member": "cell 4, site 130 (In2Ga)", "note": "The bare vacancy is shallow in r²SCAN.", "r²SCAN": 0.46, "HSE06": 0.49, "DD-PBE0": 0.17, "HISS": -0.14, "HSE06, relaxed": 0.49}, {"member": "cell 5, site 167 (In3Zn)", "r²SCAN": 0.95, "HSE06": 0.97, "DD-PBE0": 0.67, "HISS": 0.37, "HSE06, relaxed": 0.92}, {"member": "cell 5, site 176 (In2Ga)", "r²SCAN": 1.02, "HSE06": 1.0, "DD-PBE0": 0.7, "HISS": 0.39, "HSE06, relaxed": 0.94}, {"member": "cell 6, site 79 (In4)", "note": "Its defect led to a lower form of the cell.", "r²SCAN": 0.93, "HSE06": 0.94, "DD-PBE0": 0.63, "HISS": 0.31, "HSE06, relaxed": 0.92}, {"member": "cell 7, site 116 (In3Ga)", "r²SCAN": 0.08, "HSE06": 0.04, "DD-PBE0": -0.27, "HISS": -0.68}], "agreement": {"margin": 0.05, "all methods": {"on_each_member's_sign": {"agree": 7, "disagree": 3}, "on_each_pair's_order": {"agree": 35, "disagree": 0, "too_close_to_tell": 10}}, "HSE06 against r²SCAN": {"on_each_member's_sign": {"agree": 9, "disagree": 0, "too_close_to_tell": 1}, "on_each_pair's_order": {"agree": 40, "disagree": 0, "too_close_to_tell": 5}, "mean_difference": 0.001, "mean_absolute_difference_as_percent_of_the_mean_size": 3.0, "mean_absolute_difference_in_changes_between_members_as_percent_of_their_mean_size": 5.4}, "DD-PBE0 against r²SCAN": {"on_each_member's_sign": {"agree": 8, "disagree": 2}, "on_each_pair's_order": {"agree": 39, "disagree": 0, "too_close_to_tell": 6}, "mean_difference": -0.311, "mean_absolute_difference_as_percent_of_the_mean_size": 34.6, "mean_absolute_difference_in_changes_between_members_as_percent_of_their_mean_size": 5.5}, "HISS against r²SCAN": {"on_each_member's_sign": {"agree": 7, "disagree": 3}, "on_each_pair's_order": {"agree": 37, "disagree": 0, "too_close_to_tell": 8}, "mean_difference": -0.644, "mean_absolute_difference_as_percent_of_the_mean_size": 71.6, "mean_absolute_difference_in_changes_between_members_as_percent_of_their_mean_size": 10.9}, "HSE06, relaxed against r²SCAN": {"on_each_member's_sign": {"agree": 9, "disagree": 0}, "on_each_pair's_order": {"agree": 29, "disagree": 0, "too_close_to_tell": 7}, "mean_difference": -0.0289, "mean_absolute_difference_as_percent_of_the_mean_size": 3.6, "mean_absolute_difference_in_changes_between_members_as_percent_of_their_mean_size": 7.3}}}, {"quantity": "the energy of filling the same site's vacancy from ½N₂, from charge +2 to −1, with electrons at the conduction edge, in eV", "methods_and_checks": ["Plane-wave PAW DFT in our DFT code, in periodic amorphous cells of about 72 metal atoms that a learned potential quenched and r²SCAN relaxed. r²SCAN found the structures, and the hybrids are single points there. DD-PBE0 has 1/ε∞ of exact exchange, and HISS is a double range-separated hybrid. Each site is an O that was chosen at random, apart from its cell's others. \"HSE06, relaxed\" is no single point, but has each structure converged again in HSE06. At each charge DFT relaxed starting structures about the site. Where a first round of those gave a form of the wanted sort, with an even number of electrons, a learned potential proposed more. The lowest form of that sort was taken, which needn't be the lowest in the cell. Where hops were searched, it then settled, step by step, into any lower minimum that it reaches with its charge kept, either over less than 0.2 eV or, if that minimum is no hop away, by a way no higher than its lowest hop. The film wasn't annealed about it. At −1 it's the ion N³⁻ at the chosen O's site, or within 2.5 Å of it. At 0 that N has one hole, and at +1 it's bonded to a neighbouring O, wherever the two then lie. A lone N with two holes, or one that is bonded to several O, wasn't searched. A single hole counts as trapped if two atoms have at least 0.45 of its spin in r²SCAN, by Hirshfeld's moments. r²SCAN tends to spread a hole, and to distort the film too little about it. It may find none where a hybrid would, and the hybrids' single points may bind one too weakly. That, or a missed form, would make the correlation energy U too low. A formation energy has the Fermi level at the same method's conduction edge, counts N from ½N₂ and O from ½O₂ at rest, and has Kumagai and Oba's correction for a charge's images. A level (q/q′) is the Fermi level at which those charges' lowest forms tie. Unless they say otherwise, levels are counted from the same method's conduction edge in the perfect cell, with its atoms at rest, so a positive one is in the band. The valence edge is that cell's highest filled level, and a level under it means that the holes would rather be in the band. Two charges' forms may lie at different places, and what is calculated from both then includes the energy of that move. A site that has no such form, as one that traps nothing, has no value. At 30 sites of ten such defects in three compositions, r²SCAN's search was repeated with up to twice the starts and other random shakes. Of their 55 forms, 51 kept their energy within 0.05 eV. The other four differed by 0.3 to 0.5 eV (20 to 35% of r²SCAN's mean gap), two each way, so a search can miss a lower form. In cells four times as large, relaxed again in r²SCAN at the lower cutoff and with no new search, 55 formation energies moved by 0.13 eV, and 39 levels by 0.12 (root mean squares; both about 9% of that gap). Those of charged added O, of two holes and of two trapped electrons moved by up to 0.5. At the same structures, 16 r²SCAN levels differed in VASP by 0.04 eV, and 47 formation energies by 0.08 (root mean squares; 3 and 6% of that gap). From each method's conduction edge, 27 two-electron levels of added O, and of N, F or Cl in an O's place, lay on average 0.60 eV higher in r²SCAN than in the RPA with G₀W₀'s edge, and 0.42 higher in HSE06 (20 and 14% of G₀W₀'s gap). DD-PBE0's and HISS's differed from the RPA's by 2 and 4% of it (root mean squares). No energy or level of this defect in an amorphous film was compared with a measurement, so those and their trends with composition are unchecked. In crystals, the enthalpies of making Zn₃N₂, GaN and InN from their metals' oxides and N₂, with O₂ given off, were compared with measured ones, at 298 K and with r²SCAN's harmonic modes. HSE06's were 8% too low (0.39 eV for each N; a root mean square), which misses our bar of 0.2 eV, DD-PBE0's 8%, r²SCAN's 6% and HISS's 3%. HSE06's changes between metals were off by 22% of the measured changes, within our bar of 50%. In crystalline ZnO, the (0/−1) level's depth under the conduction edge was compared with a measured optical threshold. HSE06's was 45% too shallow (0.95 eV), which misses our bar of 0.3 eV, r²SCAN's 72%, DD-PBE0's 30% and HISS's 27%, though a threshold can overstate a level's depth. There HSE06 puts most of the neutral form's hole on N, as is observed. The level's change between oxides is unchecked. HSE06's gap of amorphous InGaZnO₄ is 21% under measured ones, and DD-PBE0's and HISS's are 8 to 9% over."], "members": [{"member": "cell 1, site 130 (In3)", "r²SCAN": 1.53, "HSE06": 1.33, "DD-PBE0": 0.42, "HISS": 0.15, "HSE06, relaxed": 1.22}, {"member": "cell 1, site 141 (In4)", "r²SCAN": 0.25, "HSE06": -0.12, "DD-PBE0": -1.03, "HISS": -1.51, "HSE06, relaxed": -0.22}, {"member": "cell 2, site 77 (In2GaZn)", "r²SCAN": 2.42, "HSE06": 2.17, "DD-PBE0": 1.26, "HISS": 1.03, "HSE06, relaxed": 2.09}, {"member": "cell 2, site 94 (In3)", "r²SCAN": 2.54, "HSE06": 2.27, "DD-PBE0": 1.37, "HISS": 1.07}, {"member": "cell 3, site 87 (In4)", "r²SCAN": 1.97, "HSE06": 1.65, "DD-PBE0": 0.74, "HISS": 0.4}, {"member": "cell 4, site 117 (In3)", "r²SCAN": 1.98, "HSE06": 1.53, "DD-PBE0": 0.62, "HISS": 0.16, "HSE06, relaxed": 1.41}, {"member": "cell 4, site 130 (In2Ga)", "r²SCAN": 1.51, "HSE06": 1.42, "DD-PBE0": 0.51, "HISS": 0.27, "HSE06, relaxed": 1.33}, {"member": "cell 5, site 167 (In3Zn)", "r²SCAN": 1.66, "HSE06": 1.5, "DD-PBE0": 0.58, "HISS": 0.38, "HSE06, relaxed": 1.38}, {"member": "cell 5, site 176 (In2Ga)", "r²SCAN": 1.42, "HSE06": 1.12, "DD-PBE0": 0.21, "HISS": -0.19, "HSE06, relaxed": 1.0}, {"member": "cell 6, site 79 (In4)", "note": "Its defect led to a lower form of the cell.", "r²SCAN": 1.53, "HSE06": 1.15, "DD-PBE0": 0.25, "HISS": -0.26, "HSE06, relaxed": 1.04}, {"member": "cell 7, site 116 (In3Ga)", "r²SCAN": 0.74, "HSE06": 0.43, "DD-PBE0": -0.49, "HISS": -0.88}], "agreement": {"margin": 0.05, "all methods": {"on_each_member's_sign": {"agree": 7, "disagree": 4}, "on_each_pair's_order": {"agree": 44, "disagree": 3, "too_close_to_tell": 8}}, "HSE06 against r²SCAN": {"on_each_member's_sign": {"agree": 10, "disagree": 1}, "on_each_pair's_order": {"agree": 49, "disagree": 0, "too_close_to_tell": 6}, "mean_difference": -0.282, "mean_absolute_difference_as_percent_of_the_mean_size": 17.7, "mean_absolute_difference_in_changes_between_members_as_percent_of_their_mean_size": 16.1}, "DD-PBE0 against r²SCAN": {"on_each_member's_sign": {"agree": 9, "disagree": 2}, "on_each_pair's_order": {"agree": 49, "disagree": 0, "too_close_to_tell": 6}, "mean_difference": -1.19, "mean_absolute_difference_as_percent_of_the_mean_size": 74.7, "mean_absolute_difference_in_changes_between_members_as_percent_of_their_mean_size": 15.8}, "HISS against r²SCAN": {"on_each_member's_sign": {"agree": 7, "disagree": 4}, "on_each_pair's_order": {"agree": 45, "disagree": 3, "too_close_to_tell": 7}, "mean_difference": -1.54, "mean_absolute_difference_as_percent_of_the_mean_size": 96.5, "mean_absolute_difference_in_changes_between_members_as_percent_of_their_mean_size": 32.0}, "HSE06, relaxed against r²SCAN": {"on_each_member's_sign": {"agree": 7, "disagree": 1}, "on_each_pair's_order": {"agree": 22, "disagree": 0, "too_close_to_tell": 6}, "mean_difference": -0.381, "mean_absolute_difference_as_percent_of_the_mean_size": 24.8, "mean_absolute_difference_in_changes_between_members_as_percent_of_their_mean_size": 23.6}}}]}